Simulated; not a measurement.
{"formula": "Hf2CrCo3", "space_group": "R-3m", "property": "optical response and colour of a metal", "method": {"name": "r²SCAN", "program": "dft", "known_error": "In our tests on 21 metals, its reflectance near 633 nm missed the measured one by 4 percentage points in the median, but by 19 to 28 in copper, TiN and AuAl₂, and in an earlier test by 38 in VN."}, "notes": ["The spectrum is that of independent particles, without local fields or spin–orbit coupling. The free electrons' damping isn't calculated, but taken as 0.1 eV. The transitions between bands are smeared by 0.1 eV, and their lifetimes, which would smooth peaks and dips, are left out.", "A reflectance is a flat surface's at normal incidence, and the colour is that of its mirror reflection in daylight. They and ε are means over polarisations. The film is free-standing and has that mean ε, and the sunlight is AM1.5G. The sphere is far smaller than the wavelength, and a value for a range is a mean over photon energy.", "These are the figures of the magnetic order that is given, and can change much with that order. The plasma energy and colour can be far off if the moments are false.", "The lowest plasmon is taken as the first energy at which ε₁ rises through zero with an ε₂ under 2, or under 5 if that zero is sharp. The strongest peak of energy loss can lie far higher. Over 8 eV ε₁ often grazes zero, so the plasmon can be many eV wide, and another zero could have counted. Its energy hasn't been tested against measurement.", "The remaining notes are on the crystal's structure and ground state.", "r²SCAN puts the magnetic metals Cr, Fe and Co too low in energy beside many of their compounds, so one that has been made can seem unstable, most of all where that element is among its competing phases.", "r²SCAN can give a metal moments that are too large, or that the real one lacks, and can choose the wrong order."], "values": {"unscreened_plasma_energy_of_free_electrons_eV": 3.43, "polarisation_of_plasmon_and_onset": "none, as they are those of the mean ε", "lowest_plasmon_eV": 18.01, "interband_onset_eV": null, "reflectance_percent": {"450 nm": 58, "550 nm": 59, "633 nm": 61, "650 nm": 61}, "permittivity_at_633_nm": {"ε1": -0.85, "ε2": 32}, "interband_ε2": {"0.5 eV": 67, "0.75 eV": 50, "1 eV": 42, "1.25 eV": 35, "1.5 eV": 33, "2 eV": 31, "3 eV": 18, "5 eV": 8.2}, "plasmonic_quality_−ε1/ε2_at_633_nm": 0.03, "colour_CIELAB": {"L*": 82, "a*": 1, "b*": 1, "C*": 2}, "sunlight_absorbed_by_an_opaque_piece_percent": 39, "daylight_through_a_10_nm_film_percent": 16, "width_of_hyperbolic_range_eV": 0.0, "absorption_of_a_small_sphere_in_water_um2_per_um3": {"400 to 700 nm": 11, "700 to 1350 nm": 3.8}, "mean_interband_ε2_from_800_to_2500_nm": 43}, "structure": {"cell": {"a": 4.935, "c": 12.093}, "sites": [["Hf", "6c", 0, 0, 0.375], ["Cr", "3a", 0, 0, 0], ["Co", "9d", 0.5, 0, 0.5]], "relaxed_in": "r²SCAN", "starting_structure": "a calculated one, made by putting other elements into a structure from the Materials Project or the Crystallography Open Database and relaxing it with the learned potential PET-OMat"}, "ground_state": {"method": "r²SCAN", "program": "dft", "energy_above_hull_meV_per_atom": 121, "magnetic_order": "ferromagnetic"}, "notes_on_the_results": {"notes": ["The free electrons' plasma energy is 3.43 eV (3.4 across c and 3.5 along c). The mean ε₁ first rises through zero at 0.66 eV, but with an ε₂ of 56 that is too damped to count as a plasmon. The lowest zero that is sharp, or has little loss, is the plasmon at 18.01 eV.", "The mean ε₂ of the transitions between bands is already over 1 at 0.3 eV, the lowest energy that is looked at, so no onset is given. A clear window, in which it stays under 1 just above the plasmon, is looked for only where the plasmon lies under 5 eV.", "At 633 nm, by axis, ε is −2.4 + 31i across c and 2.3 + 34i along c.", "The absorption of a small sphere of it in water has no strong, clear peak between 0.5 and 5 eV, but rises to 65 μm² per μm³ by 5 eV. The sphere's plasmon needs ε₁ near −3.5 and a small ε₂.", "From 1.85 eV to 2.05 eV, ε₁ is negative for one polarisation and positive for another, and that is the widest of several such stretches. But to count as hyperbolic it has to be larger in size than ε₂ in both, and no such range is 0.05 eV wide. Within that stretch it comes nearest at 1.95 eV, where ε is −2.3 + 31i across c and 2.6 + 35i along c."]}, "run_times": {"this_property": ["r²SCAN single point with independent-particle optics (6 atoms, 1,024 k-points, 120 bands, k·p interpolation between the k-points, spin-polarised): 2.8 min on 4 vCPUs (AMD EPYC)."]}}